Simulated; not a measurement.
{"material": "amorphous Ge₃₂Se₆₃S₅", "nominal_atomic_percent": {"Ge": 32.0, "S": 5.0, "Se": 63.0}, "how_its_cells_were_made": "A learned potential (a NEP) cooled 6 melts of about 100 atoms (starting temperature 1200 K) at 0.7 K/ps, under 0.3 GPa, and another, PET-MAD, annealed them. VASP, in r²SCAN+rVV10 without spin, then relaxed each glass's atoms and volume at 0 K. The melts were cooled under a load, which was chosen to bring six trial glasses near their measured densities. So fast a quench leaves more disorder than a real glass has, and the composition may really crystallise or unmix.", "cell": "Number 6 of 6. One cell's values scatter about the glass's.", "atoms_in_the_cell": {"Ge": 32, "S": 5, "Se": 63}, "structure": {"method": "A learned potential's quench, last relaxed in r²SCAN+rVV10 by our DFT code.", "cubic_cell_side_angstrom": 14.477, "positions_angstrom": {"Ge": [[4.18, 0.92, 11.65], [2.07, 13.64, 3.99], [8.41, 10.57, 3.56], [12.13, 3.61, 2.57], [4.88, 12.23, 3.42], [4.78, 4.96, 5.22], [1.27, 2.96, 12.47], [9.79, 8.35, 1.0], [7.04, 1.36, 14.13], [8.88, 13.99, 7.2], [1.94, 9.21, 8.55], [11.25, 11.97, 5.48], [1.16, 6.15, 13.94], [9.11, 3.82, 3.29], [10.66, 12.36, 9.08], [5.62, 14.41, 8.59], [3.25, 12.78, 9.22], [6.29, 6.99, 6.92], [13.66, 3.86, 5.92], [1.49, 8.54, 1.36], [11.84, 2.08, 8.74], [0.45, 6.8, 7.55], [12.75, 1.36, 0.3], [8.23, 5.14, 14.46], [13.48, 14.43, 3.92], [13.42, 0.29, 11.54], [12.99, 10.25, 0.51], [8.24, 6.01, 9.55], [5.44, 8.39, 9.84], [7.43, 13.14, 1.11], [12.31, 11.42, 12.26], [8.05, 8.15, 12.42]], "S": [[14.35, 8.42, 9.0], [12.81, 3.73, 0.45], [0.73, 14.09, 2.3], [8.65, 11.99, 8.14], [5.55, 8.95, 7.7]], "Se": [[11.46, 0.93, 12.57], [10.89, 5.36, 3.62], [6.58, 11.35, 4.86], [8.02, 8.41, 2.59], [1.62, 11.52, 8.08], [10.42, 1.95, 2.58], [14.35, 6.79, 1.34], [9.69, 6.96, 11.16], [8.05, 3.47, 5.39], [0.52, 0.84, 13.34], [7.89, 13.75, 13.33], [13.03, 9.24, 12.83], [1.26, 3.39, 6.98], [5.49, 11.79, 1.16], [4.64, 1.37, 13.93], [9.92, 10.02, 5.31], [5.5, 12.08, 8.97], [3.0, 13.3, 11.55], [10.36, 6.19, 0.13], [0.1, 6.19, 11.82], [4.28, 0.03, 3.75], [13.96, 1.33, 9.44], [1.04, 4.87, 8.79], [8.7, 3.66, 9.4], [5.91, 2.97, 4.56], [7.23, 4.53, 2.01], [3.21, 8.83, 10.53], [11.86, 2.34, 6.4], [6.76, 9.75, 11.24], [2.82, 11.3, 4.09], [3.64, 6.11, 2.26], [7.18, 0.88, 1.98], [2.56, 8.03, 13.77], [10.22, 11.31, 11.12], [8.59, 7.0, 7.45], [9.16, 9.81, 13.71], [10.04, 14.02, 5.19], [5.0, 5.1, 7.58], [11.69, 9.14, 2.16], [12.99, 11.9, 3.98], [6.92, 0.67, 6.79], [14.19, 3.27, 3.7], [5.93, 6.94, 4.61], [12.41, 11.97, 7.59], [5.98, 6.11, 10.33], [13.84, 12.53, 10.86], [10.09, 0.37, 9.22], [13.13, 6.17, 6.15], [6.66, 6.79, 13.79], [9.37, 12.12, 2.04], [0.62, 10.72, 1.47], [6.23, 1.2, 10.5], [3.38, 0.3, 7.93], [8.38, 3.11, 13.14], [2.71, 4.9, 4.06], [2.29, 4.1, 14.26], [12.15, 12.41, 14.39], [2.3, 7.94, 6.59], [2.78, 2.61, 10.68], [0.77, 14.43, 5.75], [10.98, 3.88, 10.06], [13.72, 4.02, 11.84], [3.23, 8.33, 2.96]]}}, "density": {"method": "The volume that VASP's r²SCAN+rVV10 gave after the learned potential's quench.", "known_error": "It was about 4% under the measured density in 32 chalcogenide glasses and films.", "g_per_cm3": 4.08}, "thermal_conductivity": {"method": "Calculated by the harmonic theory of Allen and Feldman, in r²SCAN+rVV10 without spin, by our plane-wave PAW DFT code. That relaxed the cell's atoms again at its volume, to 0.003 eV/Å, and found its force constants by perturbation theory, at 300 eV and Γ. They were interpolated to 4×4×4 wavevectors, with the long-ranged forces of the Born charges. A mode's diffusivity sums its couplings to the others by the heat flux, and we gave that sum's delta function a Gaussian's standard deviation of 0.43 meV, which is four spacings of the lower half of the modes. The modes have Bose–Einstein statistics, and the structure is frozen at every temperature. Anharmonicity, the long free paths of sound waves, any electrons' heat and a film's interfaces are left out.", "known_error": "It usually reads low, and it failed its check on changes. For about 35 chalcogenide glasses and films at room temperature, it gave a median of about 0.75 of the measured value, and 0.6 to 1.15 for eight in ten. Most bulk selenides read about 0.7, as did Ge₂Sb₂Te₅, the best-measured film, while one laboratory's films and two Te-rich glasses mostly read high. It followed the changes among bulk Ge–Ga–Se glasses, but among like tellurides it did worse than assuming none. Other temperatures are unchecked, and many such glasses soften or crystallise below 600 K.", "at_300_k_w_per_m_k": 0.16, "along_x_y_and_z_at_300_k_w_per_m_k": [0.149, 0.151, 0.18], "by_temperature_w_per_m_k": {"100 K": 0.14, "150 K": 0.151, "200 K": 0.156, "250 K": 0.158, "300 K": 0.16, "400 K": 0.162, "500 K": 0.162, "600 K": 0.163}}, "dielectric_response": {"method": "Perturbation theory in r²SCAN+rVV10 by our DFT code, on one shifted k-point, with the ions' part from the harmonic modes at Γ. One soft mode can dominate that part in a cell.", "known_error": "These weren't checked against measurements, and defect levels in a quenched cell's gap can inflate them. In 99 chalcogenide cells the electronic constant was a median 6% above that of a method in VASP, and the static one 9%.", "electronic_dielectric_constant": 6.12, "static_dielectric_constant": 8.22, "mean_born_charges_e": {"Ge": 2.41, "S": -1.52, "Se": -1.1}}, "run_times": ["r²SCAN+rVV10 relaxation, perturbation theory with a field and Allen–Feldman sums in our DFT code (100 atoms): 1,167 s on 16 vCPUs (AMD EPYC)."]}